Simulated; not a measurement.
{"formula": "Bi3B5O12", "space_group": "Pnma", "property": "point defect", "of": {"defect": "interstitial H"}, "method": {"name": "HSE06 supercell at one k-point, with the atoms held where r²SCAN+rVV10 left them after a search in PBEsol, and corrected for its size", "program": "VASP 6.6.1, with our DFT code for the band gap and the permittivities, and pydefect 0.10.1 for the correction", "known_error": "Hydrogen's levels were 0.09 eV from measured ones on average in eight semiconductors, though in wide gaps it came out deep where a shallow state is also seen."}, "notes": ["Charges from +1 to −1 were calculated, in a supercell of 160 atoms whose images lie 10.1 Å apart. There, at one mean-value k-point, away from Γ, VASP relaxed eleven defect structures with PBEsol, and then, with r²SCAN+rVV10, the best at each charge that the defect held. A relaxation stops, often at its first step in the second functional, once it is predicted to gain under 4 meV more in the first or 8 meV in the second, and that gain is counted. One that runs out of steps may have up to 50 meV left. The size correction (after Kumagai and Oba) uses a static permittivity of 9.3 to 16.3 by axis.", "Only its likeliest places were calculated, so a lower one may have been missed. Only the nearest neighbours are listed, so longer bonds may be left out.", "In such a compound of Bi, HSE06's gap may be too wide as well as too narrow, and the levels' depths err with it.", "The remaining notes are on the crystal's structure and ground state.", "Without spin–orbit coupling, a wide gap in r²SCAN+rVV10 of an oxide of Bi is typically within about 10% of the measured edge of absorption.", "With spin–orbit coupling a gap in r²SCAN+rVV10 is usually too narrow, so it needn't be nearer the real one than the gap without."], "caution": "The crystal's structure or ground state is in some doubt; see the notes after the results.", "values": {"host_band_gap_eV": 4.7, "stable_charges": [1, -1], "transition_levels": [{"charges": "+1/-1", "above_valence_band_eV": 3.24, "below_conduction_band_eV": 1.46}]}, "structure": {"cell": {"a": 6.524, "b": 7.714, "c": 18.446}, "sites": [["Bi", "4c", 0.0374, 0.25, 0.1857], ["Bi", "8d", 0.0136, 0.5149, 0.5968], ["B", "4c", 0.2043, 0.25, 0.9888], ["B", "4c", 0.3315, 0.25, 0.4812], ["B", "4c", 0.4352, 0.25, 0.6109], ["B", "8d", 0.1285, 0.5954, 0.2313], ["O", "4c", 0.0291, 0.25, 0.0405], ["O", "4c", 0.1378, 0.25, 0.9141], ["O", "4c", 0.1849, 0.25, 0.4265], ["O", "4c", 0.276, 0.25, 0.5532], ["O", "4c", 0.3399, 0.25, 0.1476], ["O", "4c", 0.3789, 0.25, 0.7692], ["O", "8d", 0.1126, 0.5932, 0.1569], ["O", "8d", 0.1488, 0.057, 0.2666], ["O", "8d", 0.1739, 0.5914, 0.5011]], "relaxed_in": "r²SCAN+rVV10", "starting_structure": "a calculated one from the Materials Project"}, "ground_state": {"method": "r²SCAN+rVV10", "program": "our DFT code", "energy_above_hull_meV_per_atom": 16, "magnetic_order": "none"}, "notes_on_the_results": {"notes": ["VASP then ran HSE06 on four of the defect's structures and on the perfect cell, with the atoms held. Those are the states that were stable in r²SCAN or might become so, and the hybrid hasn't tested any other charge. The valence-band top is the perfect cell's highest level, moved by r²SCAN's step from its k-point to the true top, and the gap of 4.7 eV is HSE06's by our DFT code. These values leave out spin–orbit coupling, which narrows the ground state's gap by 0.42 eV.", "As the Fermi level rises through the gap, the defect's charge goes from +1 to −1. (+1/−1) lies 3.24 eV above the valence-band top and 1.46 eV below the conduction-band bottom. It takes more than one electron at once (negative U), and there the charge 0 lies 0.61 eV higher.", "Counting from the valence-band top, the study from r²SCAN+rVV10's energies, in the same gap, has (+1/−1) at 3.09 eV.", "At a charge of +1, it has 1 O at 1.00 Å, and one Bi atom has moved 0.7 Å away from it. At a charge of −1, it has 1 B at 1.24 Å.", "The remaining notes are on the crystal's structure and ground state.", "The ground state's band edges weren't searched for again with spin–orbit coupling, so its gap with that may be too wide."]}, "run_times": {"this_property": ["Our DFT code, r²SCAN single point, 2 runs (80 atoms): 17 s (12 k-points) and 36 s (48 k-points) on 16 vCPUs (AMD EPYC).", "Our DFT code, r²SCAN single point with band energies, 3 runs (80 atoms, 12 k-points): from 23 s (bands at 7 k-points) to 51 s (bands at 22 k-points) on 16 vCPUs, summing to 1.7 min.", "Our DFT code, HSE06 single point with band energies (80 atoms, 9 k-points, bands at 5 k-points): 8.7 min on 32 vCPUs (AMD EPYC).", "Our DFT code, r²SCAN single point with band energies (80 atoms, 30 k-points, bands at 4 k-points): 28 s on 16 vCPUs (Intel Xeon Platinum 8375C).", "Our DFT code, r²SCAN DFPT Γ-point phonons, permittivity and Born charges with their ground state (80 atoms, 12 k-points, further k-points of its own for the field's response): 4.8 min on 16 vCPUs (AMD EPYC).", "pydefect, finite-size charge corrections, 21 runs: 2 to 12 s each on 4 vCPUs, summing to 99 s.", "Its runs, timed or not, include those on the perfect crystal, and the semilocal search for the defect's structures."]}}